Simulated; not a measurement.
{"formula": "Zn", "space_group": "P6_3/mmc", "property": "the optical frequencies, with the atoms that move in each", "method": {"name": "lattice dynamics at Γ, starting from the crystal as relaxed in MS2", "program": "VASP 6.6.1", "run_in": "MS2", "as_run": ["VASP calculated the vibrations at Γ from displacements in MS2, for the relaxed crystal."], "in_general": "The harmonic frequencies at the zone centre of the primitive cell are calculated in the ground state's own method and magnetic order, for a metal or an insulator. They leave out the longitudinal shift, anharmonicity and the rest of the zone, so they can't show that a crystal is stable. Against 15 or more crystals' measurements, r²SCAN's and HSE06's highest frequency was typically 2 or 3% off, more if soft. Our DFT code gives the force constants, or VASP the forces on displaced atoms, from which our own scripts take them. The scripts impose the crystal's symmetry and the acoustic sum rule, and find the modes."}, "notes": ["VASP calculated the vibrations at Γ from displacements in MS2, for the relaxed crystal."], "values": {"lowest_optical_vibration_at_Γ_in_cm⁻¹": 76, "highest_vibration_at_Γ_without_the_longitudinal_shift_in_cm⁻¹": 145}, "structure": {"cell": {"a": 2.582, "c": 4.857}, "sites": [["Zn", "2c", "1/3", "2/3", 0.25]], "relaxed_in": "MS2", "starting_structure": "a measured one from the Crystallography Open Database"}, "notes_on_the_results": {"notes": ["Optical vibrations at Γ in cm⁻¹: 76 (×2), 145.", "The root mean square of all the frequencies at Γ, with the three acoustic ones as zero, is 74 cm⁻¹."]}, "run_times": {"this_calculation": ["VASP, MS2 forces in one displaced cell for Γ phonons, 2 runs (2 atoms, 8,750 k-points): 68 s to 3.7 min each on 16 vCPUs."]}}